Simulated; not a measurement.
{"formula": "La3Te4", "space_group": "I-43d", "property": "surface energy and work function", "of": {"face": "(1 0 0)", "terminations": ["La, with 2 Te at 0.48 Å beneath it as cut", "2 Te, with 2 La at 0.73 Å beneath it as cut"]}, "method": {"name": "r²SCAN+rVV10 on a slab", "program": "dft", "known_error": "In our r²SCAN tests, work functions were 0.2 eV too low on average and up to 0.7 (37 faces of 16 crystals), and five elements' mean surface energies within 21% of measurement; compounds' are untested."}, "notes": ["The surface stress is rough: in our test on one face of a metal, it went from 0.8 to 1.9 N/m with the mesh and the thickness.", "The cut breaks 17.2 La–Te (3.26 to 3.43 Å) bonds per nm², for the two new faces together.", "The slab's two sides differ, so its energy and stress are their means, and any pair of numbers is in the order of the terminations.", "The slab is bare and stoichiometric. A learned potential (PET-OMat) chose its cut and starting positions, from which r²SCAN+rVV10 relaxed it, with its middle held. A reconstruction may have been missed, and no other thickness was tried.", "The values leave out spin–orbit coupling."], "values": {"mean_surface_energy_J_per_m2": 0.75, "work_function_eV": [2.66, 3.4], "mean_tensile_surface_stress_averaged_over_directions_N_per_m": 0.4, "outer_atoms_move_out_from_slab_middle_A": [{"La": -0.41}, {"Te": -0.02}]}, "structure": {"cell": {"a": 9.657}, "sites": [["La", "12a", 0.375, 0, 0.25], ["Te", "16c", 0.0755, 0.0755, 0.0755]], "relaxed_in": "r²SCAN+rVV10", "starting_structure": "a measured one from the Crystallography Open Database", "slab": {"atoms": 42, "thickness_A": 14.5, "surface_cell": {"a": 9.66, "b": 9.66, "gamma": 90.0}}}, "ground_state": {"method": "r²SCAN+rVV10", "program": "dft", "energy_above_hull_meV_per_atom": 1, "magnetic_order": "none"}, "notes_on_the_results": {"notes": ["Another cut of this face gives 0.68 J/m², as the mean of its two sides.", "Another cut of this face gives 0.75 J/m²."]}, "run_times": {"this_property": ["The learned potential PET-OMat, first guess at the structure, which DFT may not use (14 atoms): 8 s on 4 vCPUs (AMD EPYC).", "The learned potential PET-OMat, screening and relaxations of candidate slabs, 3 runs (at most 112 atoms): from 69 s (1 face) to 4.6 min (9 faces) on 16 vCPUs (AMD EPYC), summing to 7.9 min.", "r²SCAN+rVV10 relaxation in a fixed cell, 8 runs (cell with vacuum): from 78 s (28 atoms, 25 k-points, 5 steps) to 5.0 min (56 atoms, 15 k-points, 6 steps) on 16 vCPUs (AMD EPYC), summing to 20 min.", "r²SCAN+rVV10 single point, 12 runs: from 57 s (14 atoms, 504 k-points) to 4.4 min (28 atoms, 280 k-points) on 16 vCPUs (AMD EPYC), summing to 27 min.", "Together these used 15 vCPU-hours.", "These runs were for 8 cuts of its faces together."]}}